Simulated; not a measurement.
{"property": "capture of carriers at a defect's level", "host": "monoclinic HfO₂", "formula": "HfO2", "space_group": "P2_1/c", "defect": "W on a site of Hf next to an interstitial H", "symbol": "W_Hf–H_i", "level": "(-2/-3)", "series": ["Capture at the levels of W_Hf–H_i in monoclinic HfO₂", "Capture at the (-2/-3) level of W_Hf in monoclinic HfO₂, alone and with a neighbouring defect", "Capture at the (-2/-3) level of H_i in monoclinic HfO₂, alone and with a neighbouring defect"], "method": "Every value is calculated by DFT, and not measured, in our plane-wave PAW DFT code. Each is under its method's name: the screened hybrid HSE06; DD-r²SCAN, which is r²SCAN with a share of 1/ε∞ = 0.22 of unscreened exact exchange; the middle-range hybrid HISS; or plain r²SCAN, whose gap is too narrow. The cell has 144 sites, on r²SCAN's lattice, with one mean-value k-point and smooth cutoffs centred on 510 eV (HSE06 and HISS) and 540 eV (DD-r²SCAN and r²SCAN). Each charge's start came from a search of many sites, shapes and spins in r²SCAN and HSE06, on an earlier build. HSE06 relaxed those starts. To find two states that a downhill path joins, one charge's structure is then given the other charge and relaxed. Each method relaxed both states at those spins, and followed each along the line through the minima, with closed shells kept unpolarised. Lower electronic states were searched for at both minima's structures, and not at the other points. The points take a looser SCF tolerance than the default, which moved a test's energy by under 0.2 meV. Where the carrier leaves its orbital on the defect, the difference of the two curves is extended as a straight line. Levels have Kumagai and Oba's correction (Phys. Rev. B 89, 195205), and count from that method's own band edges. The ions beyond the cell are added, as a second vibration that a point charge displaces, to the relaxation energies, Huang–Rhys factors, light, barriers and cross-sections. Cross-sections follow Alkauskas, Yan and Van de Walle (Phys. Rev. B 90, 075202), on each method's anharmonic curves. All take HSE06's electron–phonon coupling with the bands within 26 meV of the edge, uncorrected for the cell's charge, and a point charge's Sommerfeld factor at HSE06's harmonic mean mass. That analysis is by our own code. There is no spin–orbit coupling, dispersion term, vibrational entropy or narrowing of the gap by vibrations.", "lab_check": {"result": "This kind missed most of the marks that were set before it was compared with measurements. Only its levels passed. The figures are HSE06's, mostly for Si, Ge and GaN, and no gate oxide or silicon nitride was checked.", "levels": "Passed in HSE06 and DD-r²SCAN, and missed in the other two. 55 of 57 were found, and missed by 0.13 eV on average (10% of the gap), and by up to 0.67. DD-r²SCAN's missed by 0.13, HISS's by 0.18 and r²SCAN's by 0.28. Differences within a host missed by 0.14 eV, which is 90% of their mean size, though those over 0.2 eV had the right sign in 93% of pairs. The only three in oxides (Ga₂O₃ and ZnO) were all about 0.4 eV too shallow (34 to 71% of their depth). HSE06's gaps of GaN and AlN are 8% too narrow, and the other hybrids' 5 to 16% too wide. Oxides' gaps may be further off.", "relaxation_energies": "Missed. 20 were too large by 0.17 eV on average (53% of the measured mean), as an offset and not a factor, and the other hybrids' were larger still. In GaN about 0.07 eV of that comes from how the measured ones are defined. Changes within a host were good to 28%, and those over 0.1 eV had the right sign in 96% of pairs. Ten phonon energies were 37% too low, largely as they leave out the ions beyond the cell.", "light": "Missed. All 16 energies were too low, by 0.45 eV on average (17%; DD-r²SCAN's missed by 12% and HISS's by 11%) and by up to 1.3 in ZnO, though changes over 0.2 eV within a host all had the right sign. Ten widths in GaN were within 11% on average, but their order was unreliable.", "cross_sections": "Missed badly. 30 of 44 got a value. The 16 that release under three times their relaxation energy were off by a median factor of 10, and by up to 10⁵. The other 14 were off by a median factor of about 6,000, and by up to 10¹⁰ or more, nearly all too low, as were all 7 at attractive centres.", "barriers": "Missed. The cross-sections' own had a value for only 11, which missed by 0.02 eV on average, or as much as their size. Of the 16 classical barriers on the curves, 8 were under 0.1 eV, and the rest were 0.12 to 2.3 eV. So a high barrier or a small cross-section here doesn't show that the real capture is slow."}, "known_error": "A random sample, of 69 levels of 25 defects, was repeated in HSE06 in a cell about twice as large, at one k-point. In gaps over 2 eV the levels moved by 0.3% of the gap on average, the relaxation energies by 1.5% of their mean and the barriers by 5% of theirs. In narrower gaps those were 1.3%, 7% and 27%, the last mostly in a few cases. Cross-sections typically moved under twofold, but at worst by over 10⁵ (in Ge). By the later, fuller set of those repeats, about one in nine distances between the minima, and one in seven Huang–Rhys factors, moved by 10% or more. Searching 26 crossings in all coordinates changed their barriers by about 20% of their mean, and lowered 5 by over 0.1 eV. In a small cell, VASP's HSE06 repeated 172 sums of the two relaxation energies to 0.3% of their mean in the wider gaps, and to 0.5% in the narrower. In one more it ended in another electronic state, and was 55% higher. A barrier that rests on an extended curve is rough. Searching 61 defects again, with three times the random moves, found a lower state at 7 of their 183 stable charges (4%).", "definitions": "Q is the mass-weighted distance along the straight line from the higher charge's minimum (x = 0) to the lower's (x = 1). A charge's relaxation energy is its energy at the other's structure above its own minimum. Its phonon energy is from the cell's curvature along Q about that minimum, and its Huang–Rhys factor counts the phonons in its relaxation. A barrier on the curves is the least classical energy at which the two states meet, with the carrier at its band's edge. Tunnelling or a crossing off the line can make a real activation energy far lower, and a repulsive centre's field adds to it. Marcus's is (released − λ)²/4λ, for the mean relaxation energy λ, where the two are within twofold. A capture is inverted if it releases more than the final charge's relaxation energy. Light's energies are vertical ones, between the level and that band's edge. They're given where they lie in the gap and both charges keep the carrier on the defect, and don't show that it glows. A width is at half height, for a Gaussian. It takes one vibration along the line for all those in the cell, and so is narrower than they would give wherever soft and stiff ones both take part. A cross-section is for direct capture by many phonons alone, into one final structure, and is the coefficient over √(3kT/m), with the density-of-states mass. It leaves out capture through excited or hydrogen-like states, other vibrations, Auger capture and light, so a real one can be far larger. The carrier is taken to be in its band, though many oxides trap holes by themselves. A host's atom between the sites, with an empty site beside it, has sometimes just swung aside by about 1 Å, with its bonds whole. A small v is a vacancy.", "notes_with_values_in_HSE06_unless_they_name_another_method": ["In this host HSE06 traps a hole with no defect, about 0.11 eV from its band's edge. So a defect binds one only by as much as its level is deeper than that."], "band_gap_eV": {"HSE06": 5.72, "DD-r²SCAN": 6.58, "HISS": 6.58, "r²SCAN": 4.59}, "level_above_valence_band_eV": {"HSE06": 5.21, "DD-r²SCAN": 5.76, "HISS": 6.01, "r²SCAN": 4.37}, "distance_between_the_minima_u½Å": {"HSE06": 2.45, "DD-r²SCAN": 2.5, "HISS": 2.59, "r²SCAN": 2.28}, "longest_move_of_an_atom_Å": {"HSE06": 0.22, "DD-r²SCAN": 0.2, "HISS": 0.19, "r²SCAN": 0.2}, "part_of_each_relaxation_energy_from_ions_beyond_the_cell_eV": 0.28, "states": [{"charge": -2, "net_spin_μB": 1, "structure_in_HSE06": "One W lies 0.60 Å from a 7-fold site of Hf, with 1 H at 1.73 Å, 5 O at 2.03 to 2.26 Å and 1 Hf at 2.72 Å. One H lies between the sites, with 1 W at 1.73 Å, 1 Hf at 1.99 Å and 2 O at 2.07 to 2.19 Å. Those two atoms are 1.73 Å apart.", "relaxation_energy_eV": {"HSE06": 0.89, "DD-r²SCAN": 0.94, "HISS": 0.98, "r²SCAN": 0.8}, "phonon_energy_meV": {"HSE06": 28, "DD-r²SCAN": 29, "HISS": 29, "r²SCAN": 28}, "Huang_Rhys_factor": {"HSE06": 25.0, "DD-r²SCAN": 26.0, "HISS": 28.0, "r²SCAN": 22.0}}, {"charge": -3, "net_spin_μB": 0, "structure_in_HSE06": "One W lies 0.67 Å from a 7-fold site of Hf, with 1 H at 1.73 Å, 5 O at 2.07 to 2.29 Å and 1 Hf at 2.57 Å. One H lies between the sites, with 1 W at 1.73 Å, 1 Hf at 1.97 Å and 3 O at 2.10 to 2.36 Å. Those two atoms are 1.73 Å apart. Of the host's other atoms, these have drawn together: Hf–O from 3.74 to 2.81 Å.", "relaxation_energy_eV": {"HSE06": 0.84, "DD-r²SCAN": 0.9, "HISS": 0.95, "r²SCAN": 0.73}, "phonon_energy_meV": {"HSE06": 30, "DD-r²SCAN": 30, "HISS": 31, "r²SCAN": 28}, "Huang_Rhys_factor": {"HSE06": 22.0, "DD-r²SCAN": 24.0, "HISS": 25.0, "r²SCAN": 19.0}}], "electron_capture": {"reaction": "W_Hf–H_i(-2) + e⁻ → W_Hf–H_i(-3)", "centre": "repulsive", "energy_released_eV": {"HSE06": 0.51, "DD-r²SCAN": 0.82, "HISS": 0.57, "r²SCAN": 0.21}, "barrier_on_the_curves_eV": {"HSE06": 0.04, "DD-r²SCAN": 0.0, "HISS": 0.04}, "Marcus's_barrier_eV": {"HSE06": 0.04, "DD-r²SCAN": 0.0, "HISS": 0.04, "r²SCAN": 0.1}, "absorbed_light_that_frees_the_carrier_eV": {"HSE06": 1.4, "DD-r²SCAN": 1.76, "HISS": 1.55, "r²SCAN": 1.02}, "direct_multiphonon_cross_section_at_300_K_cm²": {"HSE06": 4.7e-19, "DD-r²SCAN": 1.8e-18, "HISS": 4.2e-19, "r²SCAN": 3.8e-20}, "its_range_among_the_hybrids_in_decades": 0.6, "in_HSE06": {"coupling_eV_per_u½Å": 0.026, "coupling_taken_at": "W_Hf–H_i(-3)", "Sommerfeld_factor_at_300_K": 0.00016, "coefficient_at_300_K_cm³_per_s": 4.4e-12, "cross_section_cm²": {"150 K": 2.9e-20, "450 K": 1.7e-18}, "its_activation_energy_near_300_K_eV": 0.09}}, "hole_capture": {"reaction": "W_Hf–H_i(-3) + h⁺ → W_Hf–H_i(-2)", "centre": "attractive", "energy_released_eV": {"HSE06": 5.21, "DD-r²SCAN": 5.76, "HISS": 6.01, "r²SCAN": 4.37}, "barrier_rests_on_an_extended_curve_in": "HSE06 and r²SCAN", "barrier_on_the_curves_eV": {"HSE06": "over 2.5", "DD-r²SCAN": "over 2.5", "HISS": "over 2.5", "r²SCAN": "over 2.5"}, "Marcus's_barrier_eV": {"HSE06": "over 2.5", "DD-r²SCAN": "over 2.5", "HISS": "over 2.5", "r²SCAN": "over 2.5"}, "emitted_light_eV": {"HSE06": 4.32, "DD-r²SCAN": 4.82, "HISS": 5.03, "r²SCAN": 3.57}, "its_width_at_0_K_eV": {"HSE06": 0.48, "DD-r²SCAN": 0.49, "HISS": 0.5, "r²SCAN": 0.47}, "doubts_on_the_cross_section": "In HSE06 the capture releases over three times its relaxation energy, where one vibration gives far too little, and other routes usually take over. An attractive centre often captures much faster through its hydrogen-like states.", "direct_multiphonon_cross_section_at_300_K_cm²": {"HSE06": "under 1e-24", "DD-r²SCAN": "under 1e-24", "HISS": "under 1e-24", "r²SCAN": "under 1e-24"}, "in_HSE06": {"coupling_eV_per_u½Å": 0.0085, "coupling_taken_at": "W_Hf–H_i(-2)", "Sommerfeld_factor_at_300_K": 45.0}}, "agreement_between_methods": {"the_level_lies": {"in the gap's upper half": "HSE06, DD-r²SCAN, HISS and r²SCAN"}, "the_lower_barrier_on_the_curves_is": {"the electron's": "HSE06, DD-r²SCAN, HISS and r²SCAN"}, "the_electron's_capture_is": {"not inverted": "HSE06, DD-r²SCAN, HISS and r²SCAN"}, "the_hole's_capture_is": {"inverted": "HSE06, DD-r²SCAN, HISS and r²SCAN"}, "range_of_λ_among_the_hybrids_as_percent_of_its_mean": 11}, "atoms_in_HSE06": {"orbital_that_takes_the_carrier": "By Löwdin's projections at x = 0.5 and one k-point, which can make like atoms differ, it has 64% on W1 (mostly d) and 7% on Hf2 (mostly d), and 2% on the half of the atoms that is furthest from the defect.", "bonds_and_near_distances_that_change_most_Å_from_-2_to_-3": ["Hf2–O12 2.469 → 2.634", "Hf2–W1 2.717 → 2.570", "O9–W1 2.796 → 2.902", "Hf4–O3 2.906 → 2.807", "Hf2–O11 2.290 → 2.361", "O10–W1 2.814 → 2.882"], "columns": "atom | place at x = 0, in Å from the defect's middle | move to x = 1, in Å | moments at x = 0 and 1, in μB | Bader charges likewise", "nearest_atoms": ["H1 | 0.23 -0.79 0.28 | -0.18 -0.11 -0.07 | 0.01 0.00 | -0.43 -0.44", "W1 | -0.23 0.79 -0.28 | 0.01 -0.03 0.06 | 0.73 0.00 | 1.92 1.59", "Hf1 | -0.90 -1.13 1.89 | -0.01 -0.03 0.02 | 0.01 0.00 | 2.69 2.67", "O1 | 0.80 -0.29 -1.65 | 0.01 -0.03 -0.01 | 0.04 0.00 | -1.31 -1.31", "O2 | 1.31 2.11 -0.54 | 0.05 -0.07 -0.12 | 0.04 0.00 | -1.31 -1.31", "O3 | -0.09 0.78 1.78 | -0.04 -0.07 0.09 | 0.02 0.00 | -1.30 -1.31", "O4 | -2.11 -0.10 0.28 | -0.07 -0.01 0.04 | 0.02 0.00 | -1.38 -1.38", "O5 | -1.46 2.54 0.41 | 0.00 0.01 0.01 | 0.01 0.00 | -1.38 -1.39", "O6 | 0.86 -2.17 2.13 | 0.00 -0.01 0.01 | 0.00 0.00 | -1.37 -1.37", "O7 | -1.54 -2.62 0.43 | 0.00 -0.03 0.01 | 0.00 0.00 | -1.41 -1.41", "O8 | 1.26 -3.02 -0.49 | 0.01 -0.01 0.00 | 0.00 0.00 | -1.37 -1.37", "Hf2 | 1.87 1.41 1.33 | -0.09 -0.03 -0.07 | 0.01 0.00 | 2.59 2.42", "Hf3 | 2.40 -1.51 -1.23 | -0.01 0.01 0.00 | 0.01 0.00 | 2.75 2.74", "O9 | -1.12 2.53 -2.27 | -0.01 0.03 -0.03 | 0.01 0.00 | -1.38 -1.38", "O10 | -1.67 -0.10 -2.52 | -0.01 0.01 -0.03 | 0.01 0.00 | -1.38 -1.38", "O11 | 3.61 2.60 0.43 | 0.01 0.00 -0.01 | 0.00 0.00 | -1.42 -1.42", "Hf4 | -1.29 1.03 4.42 | 0.01 -0.01 -0.01 | 0.00 0.00 | 2.77 2.76", "O12 | 3.19 2.54 3.09 | 0.03 0.04 0.03 | 0.00 0.00 | -1.41 -1.40"]}, "curves_in_HSE06": {"columns": "x | Q in u½Å | the cell's energy in eV above its own minimum, of W_Hf–H_i(-2) | of W_Hf–H_i(-3). Brackets mark a point that the curve leaves out, as one charge's electrons are changing their state there or before it, and a dash one that wasn't obtained.", "points": ["-2.19 | -5.36 | 2.597 | –", "-1.60 | -3.90 | 1.396 | (2.745)", "-1.03 | -2.52 | 0.593 | (1.938)", "-0.49 | -1.19 | 0.135 | 1.151", "0.00 | 0.00 | 0.000 | 0.557", "0.25 | 0.61 | 0.037 | 0.323", "0.50 | 1.22 | 0.149 | 0.148", "0.75 | 1.83 | 0.339 | 0.038", "1.00 | 2.45 | 0.610 | 0.000", "1.48 | 3.63 | 1.378 | 0.153", "1.95 | 4.76 | 2.439 | 0.616", "2.41 | 5.89 | 3.819 | 1.415", "2.88 | 7.03 | (5.589) | 2.614"]}, "host_crystal": {"primitive_cell_Å": ["5.1136 0.0000 -0.0068", "0.0000 5.1816 0.0000", "-0.8647 0.0000 5.2237"], "supercell_matrix": [[-1, 2, -1], [1, 2, 1], [2, -1, -1]], "nearest_image_Å": 12.4, "means_over_directions_in_r²SCAN": {"optical_permittivity": 4.55, "static_permittivity": 17.6, "mean_longitudinal_optical_phonon_meV": 83}, "masses_of_one_band_and_valley_in_HSE06": {"electron": {"density_of_states": 1.6, "harmonic_mean": 1.3}, "hole": {"density_of_states": 3.1, "harmonic_mean": 2.7}}}, "run_times": ["HSE06 relaxation and search for lower electronic states in our DFT code, 3 runs (145 atoms): 33 to 38 s each on one H100.", "HSE06 in our DFT code: both charges' relaxations, the points of both curves, and the searches for lower electronic states (145 atoms): 298 s on one H100.", "HSE06 relaxation of the perfect supercell, and band edges in the primitive cell, in our DFT code (144 atoms): 19 s on one H200.", "HSE06 electron–phonon couplings with the band edges in our DFT code (145 atoms): 190 s on one H100.", "DD-r²SCAN in our DFT code: both charges' relaxations, the points of both curves, and the searches for lower electronic states (145 atoms): 446 s on one H100.", "DD-r²SCAN relaxation of the perfect supercell, and band edges in the primitive cell, in our DFT code (144 atoms): 17 s on one H200.", "HISS in our DFT code: both charges' relaxations, the points of both curves, and the searches for lower electronic states (145 atoms): 349 s on one H100.", "HISS relaxation of the perfect supercell, and band edges in the primitive cell, in our DFT code (144 atoms): 49 s on one H200.", "r²SCAN in our DFT code: both charges' relaxations, the points of both curves, and the searches for lower electronic states (145 atoms): 1,495 s on 32 vCPUs (AMD EPYC 9755).", "r²SCAN relaxation of the perfect supercell, and band edges in the primitive cell, in our DFT code (144 atoms): 20 s on 32 vCPUs (AMD EPYC)."]}